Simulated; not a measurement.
{"formula": "Cs2KTlO3", "space_group": "C2/m", "property": "band gap", "method": {"name": "HSE06, without phonons or spin–orbit coupling, but for the values that name the coupling", "program": "dft", "known_error": "In our tests on 150 semiconductors to which it gave 1 to 4 eV, HSE06 missed the measured gap by 0.3 eV on average, and was up to about 1 eV too narrow in ionic ones."}, "notes": ["The change that spin–orbit coupling makes to the gap is from HSE06 made self-consistent with it.", "Coordinates of k are in the reciprocal axes of the conventional cell."], "values": {"band_gap_eV": 2.99, "gap_type": "indirect", "valence_top_at": "zone-boundary point k = (0, 0, 0.5)", "conduction_bottom_at": "Γ", "least_direct_gap_eV": 3.05, "least_direct_gap_at": "Γ", "band_gap_with_spin_orbit_eV": 3.0, "least_direct_gap_with_spin_orbit_eV": 3.05}, "structure": {"cell": {"a": 7.121, "b": 11.52, "c": 8.081, "beta": 101.56}, "sites": [["Cs", "4g", 0, 0.2132, 0], ["Cs", "4i", 0.1494, 0, 0.3551], ["K", "4h", 0, 0.2797, 0.5], ["Tl", "4i", 0.3636, 0, 0.8144], ["O", "4i", 0.3223, 0, 0.0802], ["O", "8j", 0.2439, 0.1525, 0.6892]], "relaxed_in": "r²SCAN+rVV10", "starting_structure": "a calculated one, made by putting other elements into a structure from the Materials Project or the Crystallography Open Database and relaxing it with the learned potential PET-OMat"}, "ground_state": {"method": "r²SCAN+rVV10", "program": "dft", "energy_above_hull_meV_per_atom": 23, "band_gap_eV": 2.05, "band_gap_with_spin_orbit_eV": 2.05, "magnetic_order": "none"}, "run_times": {"this_property": ["HSE06 single point with band energies, 2 runs (14 atoms): 16 s (12 k-points, bands at 2 k-points) and 24 s (30 k-points, bands at 5 k-points) on 16 vCPUs.", "HSE06+SOC single point with band energies (14 atoms, 12 k-points, bands at 2 k-points): 62 s on 16 vCPUs (AMD EPYC).", "Together these used 27 vCPU-minutes."]}}